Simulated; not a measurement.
{"formula": "CaSiO3", "space_group": "P2_1/c", "property": "surface energy and band edges", "of": {"face": "(1 0 0)", "termination": "O, with Si at 1.60 Å, 2 O at 1.85 Å and O at 2.61 Å beneath it as cut"}, "method": {"name": "r²SCAN on a slab, with HSE06 for the band edges that are marked so", "program": "dft", "known_error": "In our tests on ten faces, ionisation energies were on average 0.4 eV off in HSE06 and 0.8 in r²SCAN, and up to 1.1 and 1.7 too low (MgO), and seven faces' affinities 0.3 and 0.4 eV off on average, and up to 0.9 and 1.2; the surface energy is untested."}, "notes": ["The band edges are the crystal's own, and leave out the face's states in the gap.", "The cut isn't flat, but goes round some atoms.", "The cut breaks 17.7 Ca–O (2.34 to 2.44 Å) bonds per nm², for the two new faces together.", "The slab is bare and stoichiometric. A learned potential (PET-OMat) chose its cut and starting positions, from which r²SCAN relaxed it, with its middle held. A reconstruction may have been missed.", "The remaining notes are on the crystal's structure and ground state.", "The gap in r²SCAN is typically 20 to 30% too narrow, by our tests."], "caution": "Some of these results are doubtful; see the notes after them.", "structure": {"cell": {"a": 7.075, "b": 7.32, "c": 15.417, "beta": 95.51}, "sites": [["Ca", "4e", 0.0289, 0.1246, 0.2527], ["Ca", "4e", 0.2601, 0.6266, 0.5998], ["Ca", "4e", 0.2632, 0.1218, 0.602], ["Si", "4e", 0.2306, 0.1584, 0.9075], ["Si", "4e", 0.2306, 0.5924, 0.9076], ["Si", "4e", 0.4434, 0.6238, 0.3015], ["O", "4e", 0.0346, 0.6392, 0.8494], ["O", "4e", 0.0358, 0.1124, 0.8479], ["O", "4e", 0.2337, 0.1223, 0.0092], ["O", "4e", 0.2369, 0.6278, 0.0099], ["O", "4e", 0.2725, 0.1242, 0.39], ["O", "4e", 0.2997, 0.6238, 0.2144], ["O", "4e", 0.3299, 0.1253, 0.201], ["O", "4e", 0.4063, 0.6967, 0.8644], ["O", "4e", 0.4076, 0.0556, 0.8642]], "relaxed_in": "r²SCAN", "starting_structure": "a measured one from the Crystallography Open Database", "slab": {"atoms": 180, "thickness_A": 21.1, "surface_cell": {"a": 7.32, "b": 15.42, "gamma": 90.0}}}, "values": {"surface_energy_J_per_m2": 1.21, "ionisation_energy_eV": 8.34, "electron_affinity_eV": 2.73, "ionisation_energy_hse06_eV": 9.17, "electron_affinity_hse06_eV": 2.46, "gap_at_face_eV": 3.88, "filled_surface_states_above_valence_top_eV": 1.43, "empty_surface_states_below_conduction_bottom_eV": 0.29, "tensile_surface_stress_averaged_over_directions_N_per_m": 2.2, "outer_atoms_move_out_from_slab_middle_A": {"O": -0.62}}, "ground_state": {"method": "r²SCAN", "program": "dft", "energy_above_hull_meV_per_atom": 0, "magnetic_order": "none"}, "notes_on_the_results": {"notes": ["Relaxing moves O atoms by up to 1.6 Å, so the values are of a face that has rearranged, and may no longer end as it was cut."]}, "run_times": {"this_property": ["The learned potential PET-OMat, first guess at the structure, which DFT may not use (60 atoms): 17 s on 4 vCPUs (Intel Xeon).", "The learned potential PET-OMat, screening and relaxations of candidate slabs, 4 runs: from 5.5 min (at most 128 atoms, 1 face) to 18 min (at most 200 atoms, 4 faces) on 16 vCPUs, summing to 41 min.", "r²SCAN relaxation in a fixed cell, 6 runs (cell with vacuum): from 22 s (60 atoms, 9 k-points, 5 steps) to 2.5 min (180 atoms, 6 k-points, 7 steps) on 16 vCPUs (AMD EPYC), summing to 7.7 min.", "r²SCAN single point, 11 runs: from 11 s (60 atoms, 18 k-points) to 1.9 min (180 atoms, 6 k-points, cell with vacuum) on 16 vCPUs (AMD EPYC), summing to 8.0 min.", "r²SCAN single point (60 atoms, 4 k-points, cell with vacuum): 26 s on 4 vCPUs (AMD EPYC).", "r²SCAN single point with band energies, 5 runs: from 10 s (60 atoms, 8 k-points, bands at 1 k-point) to 4.3 min (180 atoms, 6 k-points, bands at 14 k-points, cell with vacuum) on 16 vCPUs (AMD EPYC), summing to 11 min.", "HSE06 single point with band energies (60 atoms, 8 k-points, bands at 1 k-point): 35 s on 32 vCPUs (AMD EPYC).", "HSE06 single point, 3 runs (cell with vacuum): from 53 s (60 atoms, 4 k-points) to 8.2 min (120 atoms, 2 k-points) on 16 vCPUs, summing to 12 min.", "Together these used 21 vCPU-hours.", "These runs were for 3 cuts of its faces together."]}}